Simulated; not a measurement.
{"formula": "CaYAlO4", "space_group": "I4mm", "property": "spin–orbit splittings at the band edges", "method": {"name": "r²SCAN with spin–orbit coupling", "program": "dft", "known_error": "In our tests on 11 semiconductors with no atom heavier than tellurium, r²SCAN's split-off energies were typically 5% under the measured ones (in Carrier and Wei, arXiv:cond-mat/0403409), while its gaps are usually too narrow, and its spin splittings have had only one test against measurement (Sakano et al., arXiv:1205.3005)."}, "notes": ["The bands, and so the gap, were made self-consistent with spin–orbit coupling, with no atom moved.", "Coordinates of k are in the reciprocal axes of the conventional cell.", "The remaining notes are on the crystal's structure and ground state.", "The gap in r²SCAN is typically 20 to 30% too narrow, by our tests."], "values": {"r²SCAN_gap_without_the_coupling_eV": 4.09, "r²SCAN_gap_with_the_coupling_eV": 4.09, "valence_top_at": "zone-boundary point k = (0.5, 0.5, 0)", "conduction_bottom_at": "zone-boundary point k = (0, 0, 1)", "valence_spin_splitting_meV": 0, "valence_spin_splitting_coefficient_α_eV_Å": "under 0.05", "conduction_spin_splitting_meV": 0, "conduction_spin_splitting_coefficient_α_eV_Å": "under 0.05"}, "structure": {"cell": {"a": 3.639, "c": 11.803}, "sites": [["Ca", "2a", 0, 0, 0], ["Y", "2a", 0, 0, 0.2847], ["Al", "2a", 0, 0, 0.6378], ["O", "2a", 0, 0, 0.4735], ["O", "2a", 0, 0, 0.8108], ["O", "4b", 0, 0.5, 0.1487]], "relaxed_in": "r²SCAN", "starting_structure": "a calculated one from the Materials Project"}, "ground_state": {"method": "r²SCAN", "program": "dft", "energy_above_hull_meV_per_atom": 16, "magnetic_order": "none"}, "notes_on_the_results": {"notes": ["Without the coupling, neither edge is a threefold level that lies clear of the other bands, so no split-off energy is given.", "Spins at the valence edge: the band's two branches lie within 1 meV of each other. Near the zone-boundary point k = (0.5, 0.5, 0) they have no splitting that is linear in k, or one with a coefficient under 0.05 eV Å.", "Spins at the conduction edge: the band's two branches lie within 1 meV of each other. Near the zone-boundary point k = (0, 0, 1) they have no splitting that is linear in k, or one with a coefficient under 0.05 eV Å."]}, "run_times": {"this_property": ["r²SCAN+SOC single point with band energies (7 atoms, 147 k-points, with a search for the band edges over many further k-points): 11 s on 16 vCPUs (AMD EPYC)."]}}